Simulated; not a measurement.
{"formula": "Ba2Mg3In4Ga", "space_group": "P-4m2", "property": "relaxed structure and formation energy", "method": {"name": "r²SCAN", "program": "dft", "known_error": "On alloys and other crystals with few anions or none in our tests, it missed measured formation enthalpies by 0.05 eV per atom and volumes by 1.5% on average. Its competing phases and elements may have used any of our builds. Put on one zero, their energies agreed within 0.13 meV per atom in nine of ten, but about one magnetic run in fifty ended in another state."}, "notes": ["A learned potential took the relaxation's first steps, and DFT finished it. No distortion of lower symmetry was looked for, except any that an order of spins or orbitals brings, so the crystal may be unstable against one.", "The hull is built from a list of measured and predicted phases of these elements, in the same method. Most of those were relaxed by a learned potential and then loosely by DFT, which in a few left the potential's cell as it was.", "The states at the Fermi level are averaged over about 0.1 eV.", "A label such as Mg1 counts that element's sites, in the structure's order.", "Our list of phases has no other structure of this formula, so none was compared."], "structure": {"cell": {"a": 4.812, "c": 12.36}, "sites": [["Ba", "2g", 0, 0.5, 0.2404], ["Mg", "1a", 0, 0, 0], ["Mg", "2g", 0, 0.5, 0.6373], ["In", "1c", 0.5, 0.5, 0.5], ["In", "1d", 0, 0, 0.5], ["In", "2g", 0, 0.5, 0.8702], ["Ga", "1b", 0.5, 0.5, 0]], "relaxed_in": "r²SCAN", "before_relaxation": {"source": "a calculated one from the Alexandria database", "space_group": "P-4m2", "cell": {"a": 4.862, "c": 12.363}, "sites": [["Ba", "2g", 0, 0.5, 0.241], ["Mg", "1a", 0, 0, 0], ["Mg", "2g", 0, 0.5, 0.6379], ["In", "1c", 0.5, 0.5, 0.5], ["In", "1d", 0, 0, 0.5], ["In", "2g", 0, 0.5, 0.8705], ["Ga", "1b", 0.5, 0.5, 0]]}}, "values": {"formation_energy_eV_per_atom": -0.396, "energy_above_hull_meV_per_atom": 64, "cohesive_energy_eV_per_atom": 2.56, "band_gap_eV": 0.0, "states_at_fermi_level_per_eV_per_atom": 0.37, "unenhanced_sommerfeld_coefficient_mJ_per_K2_per_mol_of_atoms": 0.87, "density_g_per_cm3": 5.09, "volume_Å3_per_atom": 28.62, "magnetic_order": "none", "dimensions_of_bonding": 3, "is_polar": false, "nearest_neighbours_Å": {"Mg–In": 2.88, "In–Ga": 2.89, "Ba–In": 3.67}, "neighbours": {"Ba": "8 In (4 at 3.67 and 4 at 4.01 Å), 6 Mg (4 at 3.72 and 2 at 3.82 Å) and 2 Ga at 3.82 Å", "Mg1": "4 In at 2.89 Å, 4 Ga at 3.40 Å and 4 Ba at 3.82 Å [distorted cuboctahedron]", "Mg2": "5 In (1 at 2.88 and 4 at 2.94 Å) and 4 Ba at 3.72 Å", "In1 and In2": "4 Mg at 2.94 Å, 4 In at 3.40 Å and 4 Ba at 4.01 Å [distorted cuboctahedron]", "In3": "3 Mg (1 at 2.88 and 2 at 2.89 Å), 2 Ga at 2.89 Å and 4 Ba at 3.67 Å", "Ga": "4 In at 2.89 Å, 4 Mg at 3.40 Å and 4 Ba at 3.82 Å [distorted cuboctahedron]"}, "lowest_mixture_of_other_formulas": [{"formula": "Ba2Mg3In5", "space_group": "P-4m2", "share_of_atoms": 0.5, "formation_energy_eV_per_atom": -0.463, "structure_is_by_analogy": true}, {"formula": "BaMg2In2", "space_group": "I4/mmm", "share_of_atoms": 0.25, "formation_energy_eV_per_atom": -0.421, "structure_is_from": "the Materials Project"}, {"formula": "BaMgInGa2", "space_group": "I-4m2", "share_of_atoms": 0.25, "formation_energy_eV_per_atom": -0.492, "structure_is_from": "Alexandria"}], "energy_above_that_mixture_meV_per_atom": 64}, "notes_on_the_results": {"notes": ["The formation energy is relative to bcc Ba, hcp Mg, tetragonal In and α-Ga.", "No moments survive from a start with parallel spins."]}, "run_times": {"relaxation_and_ground_state": ["The learned potential PET-MAD, first guess at the structure, which DFT may not use (10 atoms): 15 s on 4 vCPUs (AMD EPYC).", "r²SCAN single point, 4 runs (10 atoms): from 11 s (100 k-points, light settings) to 21 s (32 k-points, spin-polarised) on 4 vCPUs (AMD EPYC), summing to 72 s.", "r²SCAN relaxation (10 atoms, 128 k-points, 5 steps): 12 s on 16 vCPUs (AMD EPYC).", "r²SCAN single point with band energies (10 atoms, 144 k-points, bands at 102 k-points): 15 s on 16 vCPUs (AMD EPYC).", "Together these used 13 vCPU-minutes."]}}